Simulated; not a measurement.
{"formula": "NiSb", "space_group": "P6_3/mmc", "property": "electric field gradients and quadrupole couplings", "method": {"name": "r²SCAN", "program": "our DFT code", "known_error": "In our tests on 74 crystals, 83 quadrupole couplings of various elements lay typically 10% from the measured ones, and within 25% four times in five, though small ones can be far off."}, "notes": ["The gradients are for atoms at rest. Vzz is the tensor's principal value of largest size. A coupling is the size of eQVzz/h, for the isotope's tabulated quadrupole moment Q (Stone, IAEA, INDC(NDS)-0833, 2021).", "Spin–orbit coupling is left out, which can move the gradients at and beside Sb. In our tests it moved some heavy elements' by next to nothing, and Bi's in Bi₂Se₃ by over half.", "The gradient at Ni is less sure than the known error says. In our repeats of gradients over 0.3 × 10²¹ V/m² that passed our other checks, our DFT code's and VASP's sizes differed by over a quarter at 17 of 48 sites of Ni and 12 of 44 of Ir, against 4% of all others."], "caution": "Some of these results are doubtful; see the notes after them.", "structure": {"cell": {"a": 3.931, "c": 5.12}, "sites": [["Ni", "2a", 0, 0, 0], ["Sb", "2c", "1/3", "2/3", 0.25]], "relaxed_in": "r²SCAN", "starting_structure": "a measured one from the Crystallography Open Database"}, "values": {"sites": {"Ni": {"Vzz_1e21_V_per_m2": -3.02, "asymmetry": 0.0, "isotope": "61Ni", "quadrupole_coupling_size_MHz": 11.8, "highest_NQR_line_MHz": 5.92}, "Sb": {"Vzz_1e21_V_per_m2": 8.86, "asymmetry": 0.0, "Vzz_axis": "along c", "isotope": "121Sb", "quadrupole_coupling_size_MHz": 116, "highest_NQR_line_MHz": 34.9}}}, "ground_state": {"method": "r²SCAN", "program": "our DFT code", "energy_above_hull_meV_per_atom": 0, "magnetic_order": "none"}, "notes_on_the_results": {"notes": ["By Löwdin's projections, Sb's p orbital along the axis of Vzz holds 1.11 electrons, and the two across it 1.19 each on average. These counts move charge from anions to cations, so they compare only between sites with like neighbours, and to about 0.03 electron. So small an imbalance says little about the gradient.", "At Ni, a coarser mesh of k-points may change the gradient by up to a quarter, or by 0.04 × 10²¹ V/m² where it is small."]}, "run_times": {"this_property": ["Our DFT code, r²SCAN single point with electric field gradients (4 atoms, 17,248 k-points): 17 s on 16 vCPUs (Intel Xeon).", "Our DFT code, r²SCAN single point with electric field gradients (4 atoms, 7,056 k-points): 11 s on 4 vCPUs (AMD EPYC).", "Our DFT code, r²SCAN single point (4 atoms, 3,757 k-points): 9 s on 4 vCPUs (AMD EPYC).", "Together these used 5.9 vCPU-minutes."]}}